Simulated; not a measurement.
{"formula": "Ti8Nb", "space_group": "I4/mmm", "property": "Bader charges", "method": {"name": "r²SCAN, with Bader's analysis of an all-electron density by linearised augmented plane waves (LAPW), on the structure that was relaxed by PAW", "program": "The DFT code, after a first analysis in the DFT code", "known_error": "LAPW is used since a first analysis by PAW showed a very flat density between the atoms. There a small change of the density can create, remove or multiply the electrons outside the atoms, and the DFT code warns that even a small error or strain can change an atom's charge by over 1 e. We give no figure for LAPW's own error, and these values are for one functional, one volume and one k-mesh, and for its default basis. A larger basis can still change or remove a faint maximum."}, "notes": ["Sites are numbered by element in the order of the structure's list, and are given only where an element's atoms differ by 0.05 e or more.", "A Bader charge is not an oxidation state: in a salt it's usually smaller, and in an alloy it also counts how the atoms share the space.", "Our own script averages the atoms' charges, and gives any maximum of the density on a bond between two like atoms of a non-metal or metalloid to those atoms.", "Electrons between the atoms, as in an electride, count as an atom's unless the density has a maximum there."], "values": {"mean_charges_e": {"Ti": 0.28, "Nb": -1.7}, "charges_of_unlike_sites_e": {"Ti1": 0.33, "Ti2": 0.23}, "mean_basin_volumes_Å3": {"Ti": 15.8, "Nb": 28.0}, "electrons_outside_the_atoms_per_formula_unit": 0.52}, "structure": {"cell": {"a": 8.764, "c": 4.084}, "sites": [["Ti", "8h", 0.3311, 0.3311, 0], ["Ti", "8i", 0.3359, 0, 0], ["Nb", "2a", 0, 0, 0]], "relaxed_in": "r²SCAN", "starting_structure": "a calculated one from the Alexandria database"}, "ground_state": {"method": "r²SCAN", "program": "dft", "energy_above_hull_meV_per_atom": 94, "magnetic_order": "none"}, "notes_on_the_results": {"notes": ["The density has maxima away from the nuclei, whose 0.52 electrons per formula unit belong to no atom.", "Those maxima are faint: on the way to a nearby nucleus the density falls by at most 0.23%. The charges of a formula unit's atoms add up to the electrons outside the atoms, and so depend on them too.", "A run by PAW on the same build, with a cutoff of 700 eV, has 0.49 electrons per formula unit outside the atoms, and the same charges within 0.01 e."]}, "run_times": {"this_property": ["r²SCAN single point with Bader charges (9 atoms, 648 k-points): 68 s on 4 vCPUs (AMD EPYC).", "r²SCAN all-electron LAPW single point with Bader charges (9 atoms, 648 k-points): 4.0 min on 4 vCPUs (Intel Xeon).", "r²SCAN single point with Bader charges (9 atoms, 648 k-points, 700 eV cutoff): 38 s on 4 vCPUs (Intel Xeon).", "Together these used 23 vCPU-minutes."]}}